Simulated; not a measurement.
{"formula": "Ca5Cu6O12", "space_group": "P2/c", "property": "surface energy and band edges", "of": {"face": "(0 0 1)", "termination": "half a plane of Cu, with O at 0.37 Å and Ca at 0.78 Å beneath it as cut"}, "method": {"name": "r²SCAN on a slab", "program": "dft", "known_error": "Magnets with a gap are untested, and on ten faces of other crystals ionisation energies were on average 0.8 eV too low in r²SCAN and 0.4 eV off in HSE06, and up to 1.7 and 1.1 too low."}, "notes": ["Those differ slightly, which adds to the error of any difference between the runs, and can by itself fail a check.", "The slab was started in the crystal's magnetic order, and no other was tried at the face.", "The moments are sizes, for each element's outermost atoms, however deep those lie. Each is within a sphere whose radius is about 0.4 of its atom's shortest bond, so a change in that bond at the face changes the value by that alone.", "The cut leaves half of one plane on each side, and a face that ends in a whole plane can have very different values.", "The cut breaks 11.6 Ca–O (2.35 to 2.38 Å) and 11.6 Cu–O (1.94 to 1.99 Å) bonds per nm², for the two new faces together.", "The slab's atoms weren't shaken in DFT, so any distortion that orders the orbitals at the face may have been missed. In our tests with a U on six faces whose ions have a choice of orbitals, shaking lowered two surface energies, by 12 and 23%.", "The slab is bare and stoichiometric. A learned potential (PET-OMat) chose its cut and starting positions, from which r²SCAN relaxed it, with its middle held. A reconstruction may have been missed.", "The remaining notes are on the crystal's structure and ground state.", "r²SCAN can choose the wrong magnetic order, or give one to a crystal that really has none."], "caution": "Some of these results are doubtful; see the notes after them.", "structure": {"cell": {"a": 5.434, "b": 6.354, "c": 16.799, "beta": 104.76}, "sites": [["Ca", "2e", 0, 0.26, 0.25], ["Ca", "4g", 0.005, 0.2505, 0.452], ["Ca", "4g", 0.0126, 0.2443, 0.8545], ["Cu", "2b", 0.5, 0.5, 0], ["Cu", "2f", 0.5, 0.018, 0.25], ["Cu", "4g", 0.4929, 0.0126, 0.082], ["Cu", "4g", 0.494, 0.4828, 0.6655], ["O", "4g", 0.2485, 0.4407, 0.5649], ["O", "4g", 0.2513, 0.0613, 0.9771], ["O", "4g", 0.2524, 0.0496, 0.1527], ["O", "4g", 0.2637, 0.4568, 0.3929], ["O", "4g", 0.264, 0.4693, 0.7323], ["O", "4g", 0.2704, 0.0038, 0.8117]], "relaxed_in": "r²SCAN", "starting_structure": "a calculated one from the Materials Project", "slab": {"atoms": 184, "thickness_A": 32.5, "surface_cell": {"a": 6.35, "b": 10.87, "gamma": 90.0}}}, "values": {"surface_energy_J_per_m2": 1.34, "ionisation_energy_eV": 4.3, "electron_affinity_eV": 4.15, "gap_at_face_eV": 0.15, "tensile_surface_stress_averaged_over_directions_N_per_m": 0.4, "outer_atoms_move_out_from_slab_middle_A": {"Cu": -0.51}, "moment_within_spheres_of_topmost_atoms_μB": {"Cu": 0.16}, "their_moment_within_spheres_in_the_crystal_μB": {"Cu": 0.62}}, "ground_state": {"method": "r²SCAN", "program": "dft", "energy_above_hull_meV_per_atom": 14, "magnetic_order": "antiferromagnetic"}, "notes_on_the_results": {"notes": ["Relaxing forms new Cu–O bonds of 1.84 Å in place of severed ones.", "It moves Cu atoms by up to 1.6 Å, so the values are of a face that has rearranged, and may no longer end as it was cut.", "A calculation of the band edges in HSE06 failed.", "Another cut of this face gives 1.38 J/m², as the mean of its two sides.", "The remaining notes are on the crystal's structure and ground state.", "Without a U, the gap in r²SCAN of a compound with moments on an open d shell can be several times too narrow."]}, "run_times": {"this_property": ["The learned potential PET-OMat, first guess at the structure, which DFT may not use (92 atoms): 10 s on 4 vCPUs (Intel Xeon).", "The learned potential PET-OMat, screening and relaxations of candidate slabs, 5 runs: from 10 s (at most 96 atoms) to 9.2 min (at most 194 atoms, 6 faces) on 16 vCPUs, summing to 20 min.", "r²SCAN relaxation in a fixed cell, 4 runs (spin-polarised, cell with vacuum): from 6.3 min (92 atoms, 12 k-points, 6 steps) to 14 min (184 atoms, 4 k-points, 7 steps) on 16 vCPUs (AMD EPYC), summing to 42 min.", "r²SCAN relaxation in a fixed cell, 5 runs (spin-polarised, cell with vacuum): from 11 min (276 atoms, 6 k-points, 6 steps) to 80 min (276 atoms, 9 k-points, 8 steps) on 32 vCPUs, summing to 2.1 h.", "r²SCAN single point, 4 runs (spin-polarised, cell with vacuum): from 13 min (184 atoms, 15 k-points) to 65 min (184 atoms, 45 k-points) on 32 vCPUs, summing to 2.1 h.", "r²SCAN single point, 12 runs (spin-polarised): from 76 s (92 atoms, 6 k-points, cell with vacuum) to 18 min (184 atoms, 15 k-points, cell with vacuum) on 16 vCPUs (AMD EPYC), summing to 1.7 h.", "r²SCAN single point, out of memory, 2 runs (276 atoms, 20 k-points, spin-polarised, cell with vacuum): 23 to 39 s each on 16 vCPUs (AMD EPYC).", "r²SCAN single point with band energies, 5 runs (spin-polarised): from 38 s (92 atoms, 4 k-points, bands at 1 k-point) to 63 min (184 atoms, 15 k-points, bands at 17 k-points, cell with vacuum) on 16 vCPUs, summing to 2.1 h.", "HSE06 single point with band energies, 2 runs (92 atoms, 4 k-points, spin-polarised): 4.2 min (bands at 1 k-point) and 9.1 min (bands at 5 k-points) on 32 vCPUs (Intel Xeon).", "PBEsol+U single point, 2 runs (92 atoms, 4 k-points, spin-polarised): 20 to 27 s each on 16 vCPUs (AMD EPYC).", "PBEsol+U search for the lowest filling of the orbitals (92 atoms, 4 k-points, spin-polarised, light settings): 6.8 min on 16 vCPUs (AMD EPYC).", "HSE06 single point with band energies (92 atoms, 4 k-points, bands at 1 k-point, spin-polarised): 30 min on 32 vCPUs (Intel Xeon).", "HSE06 single point, unfinished, 2 runs (92 atoms, 6 k-points, spin-polarised, cell with vacuum): 20 h each on 32 vCPUs (AMD EPYC).", "r²SCAN single point (92 atoms, 15 k-points, spin-polarised, cell with vacuum): 20 min on 16 vCPUs (AMD EPYC).", "HSE06 single point, with its SCF unconverged (92 atoms, 6 k-points, spin-polarised, cell with vacuum): 27 min on 32 vCPUs (AMD EPYC).", "Together these used 1539 vCPU-hours.", "These runs were for 5 cuts of its faces together."]}}